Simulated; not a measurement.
{"material": "I4/mcm Co₂B(110) on P-62m Yb₃Si₅(10-10)", "family": "joints between two conductors", "design": {"substrate": "Yb3Si5", "film": "Co2B", "fit": 1}, "method": "Our DFT code. r²SCAN+rVV10 with PAW at 480 eV and a dipole correction, on two stoichiometric slabs that meet at one interface, in vacuum. Each slab is about 12 Å thick. The learned potential PET-MAD, with D3, thins the strained film, relaxes each slab's far face, and searches the placings of a few stored endings. It moves a magnetic metal, and some other magnets, only as a whole, and those thin as a usual metal does. For up to three pairs of endings, DFT then relaxes up to 6 Å on each side of the interface, with the rest of the film rigid, and the same atoms of each slab alone. The values are those of the pair with the highest work of separation less the cost of its two cuts, which is the potential's less what the bare slabs gain in DFT. The crystals were relaxed once beforehand in VASP's r²SCAN+rVV10, and PET-MAD ranked their faces.", "check_against_measurements": {"summary": "The works were compared with published values for 30 pairs. The 6 pairs of solid elements, whose values rest on estimated surface energies, were 0.27 J/m² off (root mean square), but the 24 of a metal on a carbide, nitride or boride, mostly measured as liquid drops and then raised by 28% (the median by which the solid metals' calculated surface energies exceed their liquids' measured surface tensions), were 1.3 J/m² too high on average, and their differences hardly beat predicting none (1.15 against 1.26 J/m²). The work functions of 41 faces, nearly all of elements, were 0.31 eV off, and 0.11 eV too low on average. Works between other compounds, and the distance, are unchecked. About a fifth of the library was added after this comparison: most of its magnets, ordered alloys and semimetals, every crystal of over 24 atoms, and those with Pr, Nd or a noble gas.", "properties": {"work of separation": {"bar": "missed, with an error in a change of 1.18 J/m², against a bar of 0.45 and 1.44 for predicting no change", "least_change_taken_as_resolved": "1.45 J/m²"}, "contact potential": {"bar": "missed, with an error in a change of 0.41 eV, against a bar of 0.30 and 0.82 for predicting no change", "least_change_taken_as_resolved": "0.45 eV"}}}, "no_result": "The electrons did not reach self-consistency.", "run_times": ["structure search with the learned potential PET-MAD and D3 (64 atoms): 125 s on 16 vCPUs (AMD EPYC).", "r²SCAN+rVV10 relaxation of a slab in our DFT code, 8 runs (16 to 64 atoms): 39 to 30,510 s each on 16 vCPUs (AMD EPYC, Intel Xeon).", "a step, with no result, 2 runs: 13,698 to 20,074 s each on 16 vCPUs (AMD EPYC, Intel Xeon).", "r²SCAN+rVV10 relaxation of a slab in our DFT code, 2 runs (48 atoms): 88 to 165 s each on 16 vCPUs (AMD EPYC).", "r²SCAN+rVV10 single point of a slab in our DFT code, 2 runs (16 atoms): 34 to 72 s each on 16 vCPUs (AMD EPYC).", "r²SCAN+rVV10 single point of a slab in our DFT code, 2 runs (48 atoms): 281 to 297 s each on 16 vCPUs (AMD EPYC, Intel Xeon)."]}